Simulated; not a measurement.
{"formula": "Ag2RuF8", "space_group": "C2/m", "property": "electric field gradients and quadrupole couplings", "method": {"name": "r²SCAN", "program": "dft", "known_error": "In our tests on 74 crystals, none a known magnet or with a U, 83 quadrupole couplings lay typically 10% from the measured ones, but small ones can be far off, and in four salts with nearly degenerate d orbitals Fe's Mössbauer splittings were mostly 1.6 to 3 times too large."}, "notes": ["The gradients are for atoms at rest. Vzz is the tensor's principal value of largest size. A coupling is the size of eQVzz/h, for the isotope's tabulated quadrupole moment Q (Stone, IAEA, INDC(NDS)-0833, 2021). A site's number counts its element's sites in the structure's order.", "The gradients are those of the magnetic state, whose order, uneven filling of the orbitals or slight distortion can give a site a gradient or an asymmetry that the structure's symmetry forbids. Where it makes a site's atoms differ, the largest is given. An NQR line leaves out the hyperfine field of that order, which would split it.", "The remaining notes are on the crystal's structure and ground state.", "Without a U, r²SCAN can turn an insulating oxide or halide with moments into a metal.", "r²SCAN can give a metal moments that are too large, or that the real one lacks, and can choose the wrong order."], "caution": "Some of these results are doubtful; see the notes after them.", "values": {"sites": {"Ag": {"Vzz_1e21_V_per_m2": 6.18, "asymmetry": 1.0}, "Ru": {"Vzz_1e21_V_per_m2": 2.93, "asymmetry": 0.04, "Vzz_axis": "towards a neighbouring F", "isotope": "101Ru", "quadrupole_coupling_size_MHz": 32.6, "highest_NQR_line_MHz": 9.77}, "F1": {"Vzz_1e21_V_per_m2": 15.0, "asymmetry": 0.22}, "F2": {"Vzz_1e21_V_per_m2": 12.1, "asymmetry": 0.85}, "F3": {"Vzz_1e21_V_per_m2": 14.6, "asymmetry": 0.02}}}, "structure": {"cell": {"a": 9.942, "b": 7.578, "c": 4.384, "beta": 91.17}, "sites": [["Ag", "4i", 0.3758, 0, 0.2441], ["Ru", "2a", 0, 0, 0], ["F", "4i", 0.1488, 0, 0.271], ["F", "4i", 0.395, 0, 0.7448], ["F", "8j", 0.0859, 0.1765, 0.7785]], "relaxed_in": "r²SCAN", "starting_structure": "a calculated one from the Alexandria database"}, "ground_state": {"method": "r²SCAN", "program": "dft", "energy_above_hull_meV_per_atom": 42, "magnetic_order": "antiferromagnetic", "kind_of_order_is_decided_in_this_method": false}, "notes_on_the_results": {"notes": ["By Löwdin's projections, Ru's d orbitals hold 5.59 electrons, and dxy + dx²−y² − (dxz + dyz)/2 − dz² is +0.01, with z along the axis of Vzz. These counts move charge from anions to cations, so they compare only between sites with like neighbours, and to about 0.03 electron. A positive imbalance makes Vzz more positive, but uneven p orbitals, which aren't counted, often outweigh it.", "At Ag, F1, F2 and F3, a coarser mesh of k-points may change the gradient by up to a quarter, or by 0.04 × 10²¹ V/m² where it is small.", "Where the asymmetry is near 1, Vzz's sign and axis say little.", "The remaining notes are on the crystal's structure and ground state.", "The magnetic order is undecided, since the lowest states are too close to rank with confidence.", "The ground state leaves out spin–orbit coupling, which is strong on Ru, and can change or remove the moments, and with them the order and any gap."]}, "run_times": {"this_property": ["r²SCAN single point with electric field gradients, 2 runs (22 atoms, spin-polarised): 90 s (270 k-points) and 3.3 min (600 k-points) on 16 vCPUs (AMD EPYC).", "r²SCAN single point (22 atoms, 270 k-points, spin-polarised): 1.7 min on 16 vCPUs (AMD EPYC).", "Together these used 1.7 vCPU-hours."]}}